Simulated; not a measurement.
{"series": "On MgF₂(110), BL₃ hands one L to one Mg atom, and leaves with one of the surface's halogen atoms", "what_changes": "the ligand L", "about": "These values are gathered from the members' own records, and the series may have further members that aren't given here. A pair of members is compared in the methods that have both. The methods disagree on it if two put it in opposite orders, each by more than any stated margin, and it's otherwise too close to tell if one is within that margin. Signs are counted likewise. A percentage is null where the mean size is within the margin. Agreement between methods doesn't show that they're right.", "quantities": [{"quantity": "the adsorption energy, in eV", "methods_and_checks": ["A model of a step in thermal atomic layer etching. Materials and reagents are varied systematically, so this pair needn't be a known or workable etch. A star marks what is bound to the surface. Each gas is the one written molecule, though some would condense or form dimers, as those of Al and Ga do strongly. Plane-wave PAW DFT on slabs in the DFT code, with no zero-point terms. A learned potential proposed the structures, r²SCAN+rVV10 converged them, and any other method is a single point on those. This sort missed our check against the temperatures at which chlorosilanes begin to exchange Cl for F on fluoride powders, which tests only an order. Over 14 cases, the path's highest point over the free reagent in r²SCAN+rVV10 put 16 of 22 like pairs (73%) in the measured order, where the mark was 75% and chance gives 50%. No other reagent or sort of surface was tested. Si(CH₃)₄, which doesn't react, lay above SiCl₄ on 5 of the 5 fluorides that have both values, where the mark was 5 of 6. No single step's measured barrier was found. RPBE has no dispersion term, so can put a state that dispersion binds, as it does a large adsorbed molecule, far too high. The methods' agreement is therefore also counted without it. A search with twice the effort and another seed led DFT to a highest saddle or a product over 0.1 eV lower in 8 of 28 repeated cases (by up to 1.19 eV), and to another sort of outcome in 3. On bare oxides alone, it found a lower one in 4 of 7. "], "members": [{"member": "CH₃", "note": "F* + B(CH₃)₃ → CH₃* + BF(CH₃)₂. Its own record lists a doubt.", "r²SCAN+rVV10": -0.83, "HSE06-D3(BJ)": -0.8, "rev-vdW-DF2": -0.62, "RPBE": 0.23, "ωB97M-V": -0.8}, {"member": "Cl", "note": "F* + BCl₃ → Cl* + BFCl₂. The gas is bound as an adduct, by its B to the surface's F. Once the gas had left, the ligand moved to another atom. Its own record lists a doubt.", "r²SCAN+rVV10": -0.84, "HSE06-D3(BJ)": -0.88, "rev-vdW-DF2": -0.6, "RPBE": 0.25, "ωB97M-V": -0.85}], "agreement": {"margin": 0.03, "all methods but RPBE": {"on_each_member's_sign": {"agree": 2, "disagree": 0}, "on_each_pair's_order": {"agree": 0, "disagree": 0, "too_close_to_tell": 1}}, "all methods": {"on_each_member's_sign": {"agree": 0, "disagree": 2}, "on_each_pair's_order": {"agree": 0, "disagree": 0, "too_close_to_tell": 1}}, "HSE06-D3(BJ) against r²SCAN+rVV10": {"on_each_member's_sign": {"agree": 2, "disagree": 0}, "on_each_pair's_order": {"agree": 0, "disagree": 0, "too_close_to_tell": 1}, "mean_difference": -0.005, "mean_absolute_difference_as_percent_of_the_mean_size": 4.2, "mean_absolute_difference_in_changes_between_members_as_percent_of_their_mean_size": null}, "rev-vdW-DF2 against r²SCAN+rVV10": {"on_each_member's_sign": {"agree": 2, "disagree": 0}, "on_each_pair's_order": {"agree": 0, "disagree": 0, "too_close_to_tell": 1}, "mean_difference": 0.225, "mean_absolute_difference_as_percent_of_the_mean_size": 26.9, "mean_absolute_difference_in_changes_between_members_as_percent_of_their_mean_size": null}, "ωB97M-V against r²SCAN+rVV10": {"on_each_member's_sign": {"agree": 2, "disagree": 0}, "on_each_pair's_order": {"agree": 0, "disagree": 0, "too_close_to_tell": 1}, "mean_difference": 0.01, "mean_absolute_difference_as_percent_of_the_mean_size": 2.4, "mean_absolute_difference_in_changes_between_members_as_percent_of_their_mean_size": null}, "RPBE against r²SCAN+rVV10": {"on_each_member's_sign": {"agree": 0, "disagree": 2}, "on_each_pair's_order": {"agree": 0, "disagree": 0, "too_close_to_tell": 1}, "mean_difference": 1.07, "mean_absolute_difference_as_percent_of_the_mean_size": 128.7, "mean_absolute_difference_in_changes_between_members_as_percent_of_their_mean_size": null}}}, {"quantity": "the reaction energy, in eV", "methods_and_checks": ["A model of a step in thermal atomic layer etching. Materials and reagents are varied systematically, so this pair needn't be a known or workable etch. A star marks what is bound to the surface. Each gas is the one written molecule, though some would condense or form dimers, as those of Al and Ga do strongly. Plane-wave PAW DFT on slabs in the DFT code, with no zero-point terms. A learned potential proposed the structures, r²SCAN+rVV10 converged them, and any other method is a single point on those. This sort missed our check against the temperatures at which chlorosilanes begin to exchange Cl for F on fluoride powders, which tests only an order. Over 14 cases, the path's highest point over the free reagent in r²SCAN+rVV10 put 16 of 22 like pairs (73%) in the measured order, where the mark was 75% and chance gives 50%. No other reagent or sort of surface was tested. Si(CH₃)₄, which doesn't react, lay above SiCl₄ on 5 of the 5 fluorides that have both values, where the mark was 5 of 6. No single step's measured barrier was found. RPBE has no dispersion term, so can put a state that dispersion binds, as it does a large adsorbed molecule, far too high. The methods' agreement is therefore also counted without it. A search with twice the effort and another seed led DFT to a highest saddle or a product over 0.1 eV lower in 8 of 28 repeated cases (by up to 1.19 eV), and to another sort of outcome in 3. On bare oxides alone, it found a lower one in 4 of 7. "], "members": [{"member": "CH₃", "note": "F* + B(CH₃)₃ → CH₃* + BF(CH₃)₂. The surface after is in the lowest form that was found with the ligand on that atom, and not the path's own. In the search for that form, DFT met a form 0.51 eV lower in which a ligand was no longer bonded to the reacting atom. Its own record lists a doubt. ", "r²SCAN+rVV10": 1.93, "rev-vdW-DF2": 1.89, "RPBE": 2.0, "HSE06-D3(BJ)": 1.86, "ωB97M-V": 1.89}, {"member": "Cl", "note": "F* + BCl₃ → Cl* + BFCl₂. Once the gas had left, the ligand moved to another atom. A first search with the ligand held on the reacting atom put it 0.5 eV higher in r²SCAN+rVV10. Its own record lists a doubt.", "r²SCAN+rVV10": -0.26, "HSE06-D3(BJ)": -0.31, "rev-vdW-DF2": -0.14, "RPBE": -0.01, "ωB97M-V": -0.29}], "agreement": {"margin": 0.03, "all methods but RPBE": {"on_each_member's_sign": {"agree": 2, "disagree": 0}, "on_each_pair's_order": {"agree": 1, "disagree": 0}}, "all methods": {"on_each_member's_sign": {"agree": 1, "disagree": 0, "too_close_to_tell": 1}, "on_each_pair's_order": {"agree": 1, "disagree": 0}}, "rev-vdW-DF2 against r²SCAN+rVV10": {"on_each_member's_sign": {"agree": 2, "disagree": 0}, "on_each_pair's_order": {"agree": 1, "disagree": 0}, "mean_difference": 0.04, "mean_absolute_difference_as_percent_of_the_mean_size": 7.3, "mean_absolute_difference_in_changes_between_members_as_percent_of_their_mean_size": 7.3}, "HSE06-D3(BJ) against r²SCAN+rVV10": {"on_each_member's_sign": {"agree": 2, "disagree": 0}, "on_each_pair's_order": {"agree": 1, "disagree": 0}, "mean_difference": -0.06, "mean_absolute_difference_as_percent_of_the_mean_size": 5.5, "mean_absolute_difference_in_changes_between_members_as_percent_of_their_mean_size": 0.9}, "ωB97M-V against r²SCAN+rVV10": {"on_each_member's_sign": {"agree": 2, "disagree": 0}, "on_each_pair's_order": {"agree": 1, "disagree": 0}, "mean_difference": -0.035, "mean_absolute_difference_as_percent_of_the_mean_size": 3.2, "mean_absolute_difference_in_changes_between_members_as_percent_of_their_mean_size": 0.5}, "RPBE against r²SCAN+rVV10": {"on_each_member's_sign": {"agree": 1, "disagree": 0, "too_close_to_tell": 1}, "on_each_pair's_order": {"agree": 1, "disagree": 0}, "mean_difference": 0.16, "mean_absolute_difference_as_percent_of_the_mean_size": 14.6, "mean_absolute_difference_in_changes_between_members_as_percent_of_their_mean_size": 8.2}}}]}